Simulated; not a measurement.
{"formula": "Nb12RhAu3", "space_group": "Pmmm", "property": "Mössbauer parameters", "of": {"nucleus": "197Au"}, "method": {"name": "r²SCAN", "program": "dft", "known_error": "Those of linear gold(I) were 11 to 38% too small, and those of square-planar gold(III) up to 1.9 mm/s off, most of all where the measured one is near zero."}, "notes": ["Spin–orbit coupling is left out, which can move the gradients at and beside Au. In our tests it moved some heavy elements' by next to nothing, and Bi's in Bi₂Se₃ by over half.", "Where the asymmetry is near 1, the signs and Vzz's axis say little.", "The line was fitted to shifts from −1.47 to +2.45 mm/s, so one outside that range may be further off."], "caution": "Some of these results are doubtful; see the notes after them.", "values": {"sites": {"Au1": {"isomer_shift_mm_per_s": null, "quadrupole_splitting_mm_per_s": 0.04, "Vzz_1e21_V_per_m2": 0.39, "asymmetry": 0.08, "Vzz_axis": "along c"}, "Au2": {"isomer_shift_mm_per_s": null, "quadrupole_splitting_mm_per_s": 0.05, "Vzz_1e21_V_per_m2": 0.44, "asymmetry": 0.99}}}, "structure": {"cell": {"a": 5.195, "b": 5.201, "c": 10.41}, "sites": [["Nb", "2i", 0.255, 0, 0], ["Nb", "2j", 0.25, 0, 0.5], ["Nb", "2r", 0, 0.5, 0.1209], ["Nb", "2r", 0, 0.5, 0.3735], ["Nb", "4v", 0.5, 0.2535, 0.2467], ["Rh", "1f", 0.5, 0.5, 0], ["Au", "1h", 0.5, 0.5, 0.5], ["Au", "2q", 0, 0, 0.249]], "relaxed_in": "r²SCAN", "starting_structure": "a guess, made by putting other elements into another crystal's structure, and relaxing or resizing it with learned potentials"}, "ground_state": {"method": "r²SCAN", "program": "dft", "energy_above_hull_meV_per_atom": 4, "magnetic_order": "none"}, "notes_on_the_results": {"notes": ["The parameters are for atoms at rest. Velocities are for the γ ray of 77.3 keV. The splitting has the sign of eQVzz, for the ground level's tabulated quadrupole moment Q of +547 mb (Stone, IAEA, INDC(NDS)-0833, 2021). A site's number counts its element's sites in the structure's order.", "At Au1 the isomer shift comes out as +5.09 mm/s.", "At Au1, a coarser mesh of k-points changes the quadrupole splitting by 0.01 mm/s.", "At Au2 the isomer shift comes out as +5.09 mm/s.", "At Au2 the asymmetry is so near 1 that the quadrupole splitting and Vzz have no sign.", "By Löwdin's projections in the DFT code, Au1's d orbitals hold 9.41 electrons, and dxy + dx²−y² − (dxz + dyz)/2 − dz² is 0.00, with z along the axis of Vzz; Au2's d orbitals hold 9.41 electrons, and dxy + dx²−y² − (dxz + dyz)/2 − dz² is 0.00, with z along the axis of Vzz. These counts move charge from anions to cations, so they compare only between sites with like neighbours, and to about 0.03 electron. A positive imbalance makes Vzz more positive, but uneven p orbitals, which aren't counted, often outweigh it.", "The isomer shift is against a source in Pt, from the density at the nucleus by a straight line that is fitted to the measured shifts of 12 sites. It misses those by nearly a fifth of their range, so the shift isn't given as a value."]}, "run_times": {"this_property": ["r²SCAN single point with electric field gradients (16 atoms, 648 k-points): 3.4 min on 4 vCPUs (Intel Xeon).", "r²SCAN single point with electric field gradients on a coarser k-mesh as a check (16 atoms, 320 k-points): 55 s on 4 vCPUs (Intel Xeon).", "r²SCAN single point (16 atoms, 320 k-points): 11 s on 16 vCPUs (AMD EPYC).", "Together these used 20 vCPU-minutes."]}}